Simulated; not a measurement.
{"formula": "Zr4Al2CN", "space_group": "P-3m1", "property": "plasma frequency and Fermi velocity", "method": {"name": "r²SCAN", "program": "The DFT code and BoltzTraP2 26.3.1", "known_error": "In our tests on 28 metals, its plasma frequencies missed the measured ones by 13% in the median and were mostly too high, most of all in the magnets Fe and FeSn, at 1.7 and 2.6 times the measured."}, "notes": ["BoltzTraP2 interpolated the bands from 1117 irreducible k-points. The sums over the Fermi surface are at 300 K, without spin–orbit coupling. The plasma frequency is Drude's, unscreened. All electrons are taken to have one mean free path λ, which isn't calculated. Correlations that make electrons heavier are left out."], "structure": {"cell": {"a": 3.287, "c": 14.435}, "sites": [["Zr", "2d", "1/3", "2/3", 0.0885], ["Zr", "2d", "1/3", "2/3", 0.4131], ["Al", "2d", "1/3", "2/3", 0.7477], ["C", "1a", 0, 0, 0], ["N", "1b", 0, 0, 0.5]], "relaxed_in": "r²SCAN", "starting_structure": "a calculated one, made by putting other elements into a structure from the Materials Project or the Crystallography Open Database and relaxing it with the learned potential PET-OMat"}, "values": {"plasma_frequency_eV": 3.53, "rms_fermi_velocity_1e5_m_per_s": 4.31, "resistivity_times_mean_free_path_1e-16_ohm_m2": 18.7, "lowest_plasma_frequency_eV": 3.05, "highest_plasma_frequency_eV": 3.74, "resistivity_times_mean_free_path_along_best_axis_1e-16_ohm_m2": 17.7, "resistivity_times_mean_free_path_along_worst_axis_1e-16_ohm_m2": 20.9}, "ground_state": {"method": "r²SCAN", "program": "dft", "energy_above_hull_meV_per_atom": 77, "magnetic_order": "none"}, "notes_on_the_results": {"notes": ["The plasma frequency is 3.74 eV in the ab plane and 3.05 along c, with a root mean square of 3.53. On their own k-mesh, these sums have 0.43 states per eV and atom at the Fermi level.", "The resistivity times λ is 17.7 × 10⁻¹⁶ Ω m² in the ab plane and 20.9 along c, with a harmonic mean of 18.7."]}, "run_times": {"this_property": ["r²SCAN single point with band energies (8 atoms, 432 k-points, bands at 88 k-points): 12 s on 4 vCPUs (AMD EPYC).", "r²SCAN single point with band energies, 6 runs (8 atoms, 432 k-points): from 6 s (bands at 198 k-points) to 10 s (bands at 1,117 k-points) on 16 vCPUs (AMD EPYC), summing to 44 s.", "BoltzTraP2, band interpolation and Boltzmann transport, 4 runs (8 atoms, 6 bands): from 4 s (198 irreducible k-points) to 11 s (1,117 irreducible k-points) on 4 vCPUs (AMD EPYC), summing to 26 s.", "Together these used 14 vCPU-minutes."]}}